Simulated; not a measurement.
{"formula": "WCrMnGa", "space_group": "F-43m", "property": "magnetic ground state among collinear orders", "method": {"name": "r²SCAN", "program": "dft", "known_error": "On metals of V to Ni other than oxides and halides in our tests, it told rightly whether a magnet has a net moment or is an antiferromagnet in 82 of 96, made strong magnets' net moments 14% too large on average, and gave moments to 13 of 22 that have no magnetic order. Its competing phases and elements may have used any of our builds. Put on one zero, their energies agreed within 0.13 meV per atom in nine of ten, but about one magnetic run in fifty ended in another state."}, "notes": ["The moments are spins alone, and a site's is that within a sphere whose radius is about 0.4 of its atom's shortest bond.", "The values with spin–orbit coupling rest on a further run, with no atom moved and the spins started along c. All the others leave it out.", "Moments that are too large can reverse the polarisation's sign, as they do in iron.", "r²SCAN puts the magnetic metals Cr, Fe and Co too low in energy beside many of their compounds, so one that has been made can seem unstable, most of all where that element is among its competing phases.", "r²SCAN can give a metal moments that are too large, or that the real one lacks, and can choose the wrong order."], "caution": "Some of these results are doubtful; see the notes after them.", "structure": {"cell": {"a": 5.934}, "sites": [["W", "4a", 0, 0, 0], ["Cr", "4c", 0.25, 0.25, 0.25], ["Mn", "4d", 0.75, 0.75, 0.75], ["Ga", "4b", 0.5, 0.5, 0.5]], "relaxed_in": "r²SCAN", "starting_structure": "a calculated one from the Open Quantum Materials Database"}, "values": {"magnetic_order": "ferrimagnetic", "kind_of_order_is_decided_in_this_method": true, "net_moment_μB_per_formula_unit": 2.0, "magnetisation_T": 0.45, "site_moments_μB": {"W": -0.55, "Cr": 1.5, "Mn": 1.19, "Ga": -0.03}, "spin_polarisation_at_fermi_level_percent": -99, "with_spin_orbit": {"sizes_of_spin_moments_μB": {"W": 0.54, "Cr": 1.51, "Mn": 1.19}, "net_spin_moment_μB_per_formula_unit": 2.01}, "without_it_on_the_same_k_points": {"sizes_of_spin_moments_μB": {"W": 0.55, "Cr": 1.51, "Mn": 1.18}, "net_spin_moment_μB_per_formula_unit": 2.0}, "list_of_orders": [{"order": "the ground state's order (spins opposed in all of the Cr–W pairs at 2.57 Å and none of the Cr–Mn pairs at 2.97 Å)", "energy_meV_per_magnetic_atom": 0}, {"order": "spins opposed in 2/3 of the Cr–Mn pairs at 2.97 Å (no moment on W, 0.9 μB on Cr and 2.6 μB on Mn)", "energy_meV_per_magnetic_atom": 60}, {"order": "parallel spins on Cr and Mn with W opposed (0.7 μB on W, 2.0 μB on Cr and 2.7 μB on Mn)", "energy_meV_per_magnetic_atom": 66}]}, "ground_state": {"method": "r²SCAN", "program": "dft", "energy_above_hull_meV_per_atom": 207}, "notes_on_the_results": {"notes": ["By their coarse meshes of k-points, the list's energies can be several meV off.", "The polarisation is averaged over about 0.1 eV, and is negative since it favours the minority spin.", "This is the lowest state found from 15 collinear starts. The list's distances and energies, per Cr or Mn atom, are from rougher runs with fewer k-points, on the structure relaxed from parallel spins. With the two compared states relaxed and with the full k-points, this state lies 8.6 meV per Cr or Mn atom below the state whose large Cr and Mn spins are parallel. The list leaves out further states, from +68 up.", "The majority spin has a gap of 0.33 eV, with the Fermi level within 0.05 eV of its upper edge."]}}